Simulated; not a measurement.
{"formula": "La2TiPt4Ge3", "space_group": "P-4m2", "property": "Bader charges", "method": {"name": "r²SCAN, with Bader's analysis of the density", "program": "our DFT code", "known_error": "In our tests on over 100 crystals, our DFT code's and VASP's mean charges of an element differed by 0.01 e in the median, and by about 0.3 e at most, in perchlorates, where our DFT code's match a calculation with all the electrons."}, "notes": ["Sites are numbered by element in the order of the structure's list, and are given only where an element's atoms differ by 0.05 e or more.", "A Bader charge is not an oxidation state: in a salt it's usually smaller, and in an alloy it also counts how the atoms share the space.", "Our own script averages the atoms' charges, and gives any maximum of the density on a bond between two like atoms of a non-metal or metalloid to those atoms.", "Electrons between the atoms, as in an electride, count as an atom's unless the density has a maximum there.", "The values leave out spin–orbit coupling."], "caution": "The crystal's structure or ground state is in some doubt; see the notes after the results.", "values": {"mean_charges_e": {"La": 1.61, "Ti": 1.38, "Pt": -1.28, "Ge": 0.18}, "charges_of_unlike_sites_e": {"Pt1": -0.9, "Pt2": -0.89, "Pt3": -1.67, "Ge1": 0.02, "Ge2": 0.26}, "mean_basin_volumes_Å3": {"La": 21.1, "Ti": 11.0, "Pt": 23.7, "Ge": 15.9}}, "structure": {"cell": {"a": 4.352, "c": 10.334}, "sites": [["La", "2g", 0, 0.5, 0.2538], ["Ti", "1a", 0, 0, 0], ["Pt", "1c", 0.5, 0.5, 0.5], ["Pt", "1d", 0, 0, 0.5], ["Pt", "2g", 0, 0.5, 0.8682], ["Ge", "1b", 0.5, 0.5, 0], ["Ge", "2g", 0, 0.5, 0.6289]], "relaxed_in": "r²SCAN", "starting_structure": "a calculated one from the Alexandria database"}, "ground_state": {"method": "r²SCAN", "program": "our DFT code", "energy_above_hull_meV_per_atom": 58, "magnetic_order": "antiferromagnetic", "kind_of_order_is_decided_in_this_method": false}, "notes_on_the_results": {"notes": ["The remaining notes are on the crystal's structure and ground state.", "The magnetic order is undecided, since the lowest states are too close to rank with confidence. DFT often gives a metal weak moments that the real one lacks, so this one's may not be real."]}, "run_times": {"this_property": ["Our DFT code, r²SCAN single point with Bader charges (20 atoms, 256 k-points, spin-polarised): 1.7 min on 16 vCPUs (AMD EPYC)."]}}